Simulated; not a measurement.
{"formula": "Mg2SeS", "space_group": "I-42d", "property": "large polarons", "method": {"name": "r²SCAN, by Fröhlich's model and Feynman's solution of it, from the band masses, the Born charges and the vibrations at Γ", "program": "dft", "known_error": "In our tests on six simple semiconductors and halides, the electrons' coupling lay within 20% of the value that follows from measurements in five (listed by Devreese, arXiv:cond-mat/0004497) and was half of it in CuCl (whose measured phonon we took from memory), and holes, edges of d or f bands and compounds of Pb, Bi or Po weren't tested."}, "notes": ["Spin–orbit coupling is left out. Where an edge is made of the levels of Se, other than s levels, it can change that carrier's mass severalfold, and the other values change with the mass.", "Masses are in electron masses, at the polar phonons' energy from each band edge, and α is the Fröhlich coupling. The model leaves out short-range forces, which can trap a carrier whatever its α.", "The remaining notes are on the crystal's structure and ground state.", "The gap in r²SCAN is typically 20 to 30% too narrow, by our tests."], "structure": {"cell": {"a": 5.806, "c": 11.587}, "sites": [["Mg", "8d", 0.266, 0.25, 0.125], ["Se", "4a", 0, 0, 0], ["S", "4b", 0, 0, 0.5]], "relaxed_in": "r²SCAN", "starting_structure": "a calculated one from the Alexandria database"}, "values": {"electron_frohlich_coupling": 0.797, "electron_polaron_binding_meV": 38, "electron_polaron_mass_m_e": 0.29, "hole_frohlich_coupling": 2.36, "hole_polaron_binding_meV": 116, "hole_polaron_mass_m_e": null, "mean_longitudinal_polar_phonon_meV": 48}, "ground_state": {"method": "r²SCAN", "program": "dft", "energy_above_hull_meV_per_atom": 22, "magnetic_order": "none"}, "notes_on_the_results": {"notes": ["ε∞ is 4.02 and ε₀ is 6.50, and 1/ε∞ − 1/ε₀, as a mean over directions, is 0.0953. The longitudinal polar modes that screen most lie at about 49 meV.", "Electrons, at Γ: the conductivity mass is 0.25, and α uses ⟨√m⟩² = 0.24. Summed over the polar modes, α is 0.80, and with a mean phonon of 48 meV the length √(ħ/2mω) is 18.1 Å. The polaron is bound by 38.4 meV, and its mass is 0.29.", "Holes, at Γ: the conductivity mass is 1.7, and α uses ⟨√m⟩² = 2.1. Summed over the polar modes, α is 2.36, and with a mean phonon of 48 meV the length √(ħ/2mω) is 6.1 Å. The polaron is bound by 116 meV, and its mass is 3.0. With the band's anisotropy, the coupling adds to the polaron's mass, to first order, as α = 2.77 would in a round band. By direction and band, the masses run from about 0.36 to 8.2 or more, so one mass stands for them only roughly. The conductivity mass and the polaron's mass are unsure, since they depend on how the band is interpolated and averaged between the calculated directions. The band is no ellipsoid, and by a rough estimate its warping could change the polaron's mass by over a fifth. So the polaron's mass counts as no value.", "Each band within 0.12 eV of an edge is calculated out to 0.4 Å⁻¹ from it, and interpolated smoothly between the calculated directions. The conductivity mass is from the carriers' mean squared speed in those bands, by Boltzmann's weights. Their kT is set to two fifths of the phonons' energy, so that a parabolic band's current would be carried at that energy.", "For the coupling and the range of masses, a band is taken as a parabola in each direction, which understates α and the polaron's mass where it flattens further out. Where it doesn't reach the phonons' energy, the parabola is fitted where it comes nearest to that, and is rough. In the coupling, a split-off band counts by its Boltzmann factor at 300 K, or is left out if it's over 0.04 eV away and flat in some direction. A polaron's mass is the conductivity mass times the factor that Feynman's whole solution gives for the ellipsoid that best fits its band."]}, "run_times": {"this_property": ["r²SCAN DFPT Γ-point phonons, permittivity and Born charges with their ground state (8 atoms, 75 k-points, further k-points of its own for the field's response): 25 s on 16 vCPUs (AMD EPYC).", "r²SCAN single point with band energies (8 atoms, 75 k-points, bands at 49 k-points): 13 s on 4 vCPUs (AMD EPYC).", "Together these used 7.5 vCPU-minutes."]}}